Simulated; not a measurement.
{"reaction": "Ru(PhEt)(tBu-dad) → Ru(PhEt) + tBu-dad", "what": "Loss of tBu-dad from (1,4-di-tert-butyl-1,4-diazabutadiene)(ethylbenzene)ruthenium as a neutral molecule, in the gas", "ligands": {"PhEt": "ethylbenzene", "tBu-dad": "1,4-di-tert-butyl-1,4-diazabutadiene"}, "about": "Each species is calculated as one uncharged molecule in vacuum, in its lowest form found, whatever its form in a real solid, liquid or vapour. Molecules are chosen to fill series, and some have never been made.", "series": ["Loss of L from Ru(PhEt)L as a neutral molecule, in the gas"], "method": {"program": "The DFT code, in Gaussian basis sets, with all electrons and scalar relativity (X2C).", "structures": "Shapes, conformers and spins were searched with the learned potential OrbMol-v2. The lowest few of each spin were then relaxed in PBE0-D3(BJ), which also gave the harmonic vibrations. That used x2c-TZVPPall on C and H, and the energies' basis on other atoms.", "energies": "Single points on those structures, each with a search for lower electronic states, in x2c-TZVPPall (quadruple zeta from K on) with added diffuse functions, and with no counterpoise correction. Open shells are unrestricted, and so is a singlet where that lowers it. Each species has the spin that is lowest in ωB97M-V, which is the main method. ωB97M(2) is a double hybrid. Its second-order term can fail badly for a partly filled d shell, above all in the first row.", "thermal_terms": "An ideal gas at 1 bar, of rigid rotors with PBE0-D3(BJ)'s unscaled harmonic vibrations. The entropy of modes under about 100 cm⁻¹ is damped by Grimme's formula. Only one conformer counts, so entropies and free energies of floppy molecules are rough. All the methods share these terms, and the spin–orbit shift.", "charges_and_bond_orders": "Intrinsic charges and spin populations come from the DFT code's own form of intrinsic atomic orbitals, and bond orders are Wiberg–Mayer indices in similar orbitals.", "spin_orbit_coupling": "Its shift is that of self-consistent two-component PBE0, in a triple-zeta basis with spin–orbit core potentials on heavy atoms. A light degenerate radical has its first-order lowering instead, and a free F, Cl or Br atom has its hydride's shift plus that lowering (an atom's from the DFT code's built-in PBE atom)."}, "check_against_measurements": "This reaction counts as unchecked, as the check had too few cases like it. On 25 measured binding enthalpies of neutral ligands (mostly CO on transition metals, and amines and ethers on group 13), ωB97M-V is off by a mean of 13 kJ/mol (12%), and misses the marks that were set beforehand.", "check_of_the_search": "Of 139 random reactions that were searched again, with 2.5 times the effort and other random starts, 0 of 263 species and 2 of 32 saddles came out over 4 kJ/mol lower. The largest fall in a barrier was 41 kJ/mol (13%). The reaction enthalpies moved by a mean of 0.1 kJ/mol (0.04%). That leaves out 1 whose repeat hadn't ended.", "doubts": ["Some of these results are doubtful; see the notes after them."], "products_less_reactants": {"enthalpy_at_298_K_kJ_per_mol": {"ωB97M-V": 311.8, "PBE0-D3(BJ)": 333.3, "r²SCAN-D4": 365.2, "ωB97M(2)": 389.7}, "agreement": "The 4 values agree on its sign. They span 78 kJ/mol, or 25% of ωB97M-V's.", "its_parts_kJ_per_mol": {"ωB97M-V electronic energy": 323.2, "spin–orbit shift": -0.3, "PBE0-D3(BJ) zero-point energy": -15.1, "heating to 298 K": 4.0}, "PBE0-D3(BJ)_entropy_at_298_K_J_per_mol_K": 243, "ωB97M-V_Gibbs_energy_at_1_bar_kJ_per_mol": {"298 K": 239, "500 K": 190, "700 K": 143}, "D3(BJ)_dispersion's_part_of_PBE0's_value_kJ_per_mol": 50.6}, "the_broken_bond_in_PBE0-D3(BJ)": {"ligand": "tBu-dad", "binds": "by 2 of its 2 possible donor atoms", "distances_Å": {"Ru–N": [2.012, 2.014]}, "sum_of_those_bonds'_orders": 1.56, "ligand's_intrinsic_charge_e": -0.37, "ligand's_Bader_charge_e": -0.57, "electronic_energy_to_part_the_unrelaxed_fragments_kJ_per_mol": 469, "their_relaxation_afterwards_kJ_per_mol": {"the rest": -7, "the ligand": -117}}, "repeat_with_ωB97M-V's_structures": {"reaction": {"enthalpy_at_298_K_kJ_per_mol": {"ωB97M-V": 311.4, "PBE0-D3(BJ)": 332.2, "r²SCAN-D4": 365.7, "ωB97M(2)": 383.5}, "change_from_the_first_kJ_per_mol": {"ωB97M-V electronic energy": 0.5, "zero-point energy": -0.9}}}, "ceilings_on_the_rate": {"method": "A rough ceiling, as no path was searched: the equilibrium constant, times the rate at which the two products would rejoin if every collision of hard spheres 5 Å across did so, and at most kT/h. A barrier to rejoining, a change of spin or the need to line up makes the real rate lower, perhaps by powers of ten. It's the forward rate alone, in the high-pressure limit, so a small molecule at a reactor's pressure can be far slower, and a surface far faster. The rates aren't checked against measurements, and an error of 10 kJ/mol changes one 8-fold at 300 °C. The methods share their entropies, whose error can be tenfold too, and isn't in the spread.", "200 °C": {"log10_of_the_rate_per_s": {"ωB97M-V": -12.1, "PBE0-D3(BJ)": -14.5, "r²SCAN-D4": -18.0, "ωB97M(2)": -20.7}, "spread_across_methods_in_powers_of_ten": 8.6, "in_ωB97M-V": {"set_by": "the products' parting", "ΔH_kJ_per_mol": 310, "log10_of_the_prefactor_of_exp(−ΔH/RT)_per_s": 22.1}}, "300 °C": {"log10_of_the_rate_per_s": {"ωB97M-V": -6.2, "PBE0-D3(BJ)": -8.2, "r²SCAN-D4": -11.1, "ωB97M(2)": -13.3}, "spread_across_methods_in_powers_of_ten": 7.1, "in_ωB97M-V": {"set_by": "the products' parting", "ΔH_kJ_per_mol": 309, "log10_of_the_prefactor_of_exp(−ΔH/RT)_per_s": 21.9}}, "400 °C": {"log10_of_the_rate_per_s": {"ωB97M-V": -2.1, "PBE0-D3(BJ)": -3.7, "r²SCAN-D4": -6.2, "ωB97M(2)": -8.1}, "spread_across_methods_in_powers_of_ten": 6.0, "in_ωB97M-V": {"set_by": "the products' parting", "ΔH_kJ_per_mol": 307, "log10_of_the_prefactor_of_exp(−ΔH/RT)_per_s": 21.8}}}, "species": [{"species": "Ru(PhEt)(tBu-dad)", "name": "(1,4-di-tert-butyl-1,4-diazabutadiene)(ethylbenzene)ruthenium", "formula": "C18H30N2Ru", "spin": "singlet", "⟨S²⟩_in_ωB97M-V": 0.054, "spins_tried": ["singlet", "triplet", "quintet"], "starts_relaxed": {"by the learned potential": 62, "by DFT, until clearly higher": 7}, "in_PBE0-D3(BJ)": {"bonds_to_the_centre": [{"ligand": "PhEt", "count": 1, "binds": "by 6 of its 6 possible donor atoms", "distances_Å": {"Ru–C": [2.196, 2.198, 2.198, 2.214, 2.217, 2.221]}, "sum_of_those_bonds'_orders": 2.01, "ligand's_intrinsic_charge_e": -0.22}, {"ligand": "tBu-dad", "count": 1, "binds": "by 2 of its 2 possible donor atoms", "distances_Å": {"Ru–N": [2.012, 2.014]}, "sum_of_those_bonds'_orders": 1.56, "ligand's_intrinsic_charge_e": -0.37}], "angles_degrees": {"N–Ru–N": [79], "N–Ru–PhEt": [140, 141]}, "centre's_charge_e": {"intrinsic": 0.59, "Bader": 0.82}, "centre's_intrinsic_spin_population": 0.0, "dipole_moment_D": 1.03, "highest_filled_level_eV": -4.37, "orbital_gap_eV": 3.59, "zero_point_energy_kJ_per_mol": 1183.7, "entropy_at_298_K_J_per_mol_K": 634, "strongest_harmonic_infrared_bands_[cm⁻¹,km/mol]": [[1248, 186], [1597, 89], [3053, 98], [3061, 94], [3132, 183]], "atoms_Å": "Ru 0.000 0.000 0.000; C 2.982 -2.129 0.733; C 2.207 -2.548 -0.506; C 0.818 -1.981 -0.584; C 0.348 -1.325 -1.744; C -0.949 -0.776 -1.823; C -1.843 -0.940 -0.744; C -1.413 -1.660 0.387; C -0.094 -2.141 0.487; H 3.062 -1.042 0.780; H 3.986 -2.558 0.724; H 2.489 -2.460 1.648; H 2.759 -2.256 -1.402; H 2.132 -3.641 -0.543; H 1.034 -1.175 -2.567; H -1.251 -0.219 -2.698; H -2.837 -0.516 -0.782; H -2.082 -1.777 1.227; H 0.228 -2.633 1.395; C 2.605 3.257 -1.668; C 1.949 1.874 -1.660; C 3.070 0.845 -1.762; C 1.038 1.819 -2.883; N 1.152 1.592 -0.439; C 1.203 2.514 0.536; C 0.474 2.252 1.660; N -0.212 1.099 1.672; C -1.050 0.831 2.867; C -2.518 0.841 2.446; C -0.899 1.874 3.977; C -0.648 -0.509 3.478; H 3.137 3.374 -2.613; H 3.335 3.375 -0.867; H 1.869 4.060 -1.599; H 2.675 -0.165 -1.743; H 3.637 0.984 -2.686; H 3.754 0.953 -0.919; H 1.601 2.077 -3.782; H 0.608 0.833 -3.024; H 0.218 2.531 -2.770; H 1.779 3.420 0.447; H 0.457 2.944 2.486; H -3.161 0.575 3.288; H -2.705 0.148 1.630; H -2.796 1.838 2.101; H 0.127 1.936 4.344; H -1.534 1.575 4.813; H -1.222 2.867 3.660; H -0.795 -1.332 2.789; H 0.408 -0.487 3.755; H -1.237 -0.704 4.377"}}, {"species": "Ru(PhEt)", "name": "(ethylbenzene)ruthenium", "formula": "C8H10Ru", "spin": "triplet", "⟨S²⟩_in_ωB97M-V": 2.02, "spins_tried": ["singlet", "triplet", "quintet"], "electronic_energies_of_other_low_spins_over_this_one_kJ_per_mol": {"broken-symmetry singlet (a mixture of spins, with ⟨S²⟩ = 1.01 in ωB97M-V)": {"ωB97M-V": 30.1, "PBE0-D3(BJ)": 33.8, "r²SCAN-D4": 32.5, "ωB97M(2)": 28.7}}, "starts_relaxed": {"by the learned potential": 150, "by DFT, until clearly higher": 7}, "in_PBE0-D3(BJ)": {"bonds_to_the_centre": [{"ligand": "PhEt", "count": 1, "binds": "by 6 of its 6 possible donor atoms", "distances_Å": {"Ru–C": [2.215, 2.215, 2.222, 2.227, 2.227, 2.24]}, "sum_of_those_bonds'_orders": 2.14, "ligand's_intrinsic_charge_e": -0.39}], "centre's_charge_e": {"intrinsic": 0.39, "Bader": 0.34}, "centre's_intrinsic_spin_population": 1.85, "dipole_moment_D": 0.66, "highest_filled_level_eV": -4.7, "orbital_gap_eV": 3.06, "zero_point_energy_kJ_per_mol": 414.5, "entropy_at_298_K_J_per_mol_K": 396, "strongest_harmonic_infrared_bands_[cm⁻¹,km/mol]": [[791, 15], [845, 37], [3047, 48], [3124, 64], [3204, 18]], "atoms_Å": "Ru 0.000 0.000 0.000; C 1.121 2.036 -4.086; C 0.453 2.034 -2.715; C 0.657 0.737 -1.990; C -0.245 -0.348 -2.174; C -0.014 -1.600 -1.549; C 1.131 -1.788 -0.737; C 2.038 -0.716 -0.544; C 1.803 0.535 -1.171; H 0.963 2.986 -4.600; H 0.719 1.239 -4.715; H 2.196 1.874 -3.995; H 0.852 2.852 -2.109; H -0.619 2.220 -2.826; H -1.120 -0.210 -2.799; H -0.714 -2.413 -1.695; H 1.308 -2.742 -0.257; H 2.912 -0.851 0.081; H 2.502 1.351 -1.026"}}, {"species": "tBu-dad", "name": "1,4-di-tert-butyl-1,4-diazabutadiene", "formula": "C10H20N2", "smiles": "CC(C)(C)N=CC=NC(C)(C)C", "spin": "singlet"}], "notes_on_the_results": {"doubts": ["Without the double hybrid the functionals' values of the reaction energy still span 53 kJ/mol, and no CCSD(T) decides between them.", "The DFT code warned of Ru(PhEt)(tBu-dad) in r²SCAN-D4 (changed spin), so that method's value is less sure."]}, "run_times": ["search over shapes, conformers and spins, with the learned potential OrbMol-v2, 3 runs (19 to 51 atoms): 171 to 1,004 s each on 4 vCPUs (AMD EPYC).", "PBE0-D3(BJ) relaxations and vibrations, in the DFT code (51 atoms): 2,256 s on 32 vCPUs (AMD EPYC).", "single points in four functionals, with PBE0's charges and bond orders, in the DFT code, 2 runs (51 atoms): 1,266 to 2,389 s each on 32 vCPUs (Intel Xeon).", "PBE0-D3(BJ) relaxations and vibrations, in the DFT code (19 atoms): 1,925 s on 8 vCPUs (AMD EPYC).", "single points in four functionals, with PBE0's charges and bond orders, in the DFT code, 3 runs (19 atoms): 334 to 1,338 s each on 8 vCPUs (AMD EPYC, Intel Xeon).", "PBE0-D3(BJ) relaxations and vibrations, in the DFT code (32 atoms): 100 s on 16 vCPUs (AMD EPYC).", "single points in four functionals, with PBE0's charges and bond orders, in the DFT code, 2 runs (32 atoms): 71 to 108 s each on 16 vCPUs (AMD EPYC).", "PBE0 single points without and with spin–orbit coupling, in the DFT code (51 atoms): 109 s on 16 vCPUs (AMD EPYC).", "PBE0 single points without and with spin–orbit coupling, in the DFT code, 2 runs (19 to 32 atoms): 18 to 171 s each on 8 vCPUs (AMD EPYC).", "PBE0-D3(BJ) single points of the two unrelaxed fragments, in the DFT code (19 atoms): 25 s on 16 vCPUs (AMD EPYC).", "ωB97M-V relaxation and vibrations, in the DFT code (51 atoms): 2,376 s on 32 vCPUs (Intel Xeon).", "ωB97M-V relaxation and vibrations, in the DFT code, 2 runs (19 to 32 atoms): 200 to 457 s each on 16 vCPUs (AMD EPYC)."]}